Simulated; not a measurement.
{"formula": "Ag4MnSb2S6", "space_group": "P2_1/c", "property": "infrared spectrum", "method": {"name": "r²SCAN, from the harmonic vibrations at Γ and the Born charges, with those charges from Berry phases, and with the electronic permittivity in PBEsol+U (U = 3.9 eV on Mn)", "program": "dft", "known_error": "In our tests of r²SCAN on 200 measured infrared and Raman lines of 41 crystals, half of the frequencies were within 1.6% and nine in ten within 7%, soft ones worst, but no intensity was compared with a measurement; none of those tests was on a magnet."}, "notes": ["By symmetry, the optical modes are 18Ag + 18Bg, seen in Raman spectra alone; and 20Au + 19Bu, seen in infrared spectra alone.", "Only a few kinds of bond are examined in naming a mode's motion, so it may also stretch others.", "The lines are at their harmonic, transverse frequencies. Stability away from Γ wasn't calculated. Intensities are areas, averaged over directions and for a mole of the formula as it's written. A relative one has the largest as 100, and is null where symmetry forbids the line. Brackets give the direction of the field that is absorbed. Only the main shares of the kinetic energy are given.", "The values leave out spin–orbit coupling.", "The remaining notes are on the crystal's structure and ground state.", "r²SCAN can choose the wrong magnetic order, or give one to a crystal that really has none."], "caution": "Some of these results are doubtful; see the notes after them.", "structure": {"cell": {"a": 6.667, "b": 8.03, "c": 12.294, "beta": 120.91}, "sites": [["Ag", "4e", 0.2491, 0.2009, 0.3198], ["Ag", "4e", 0.2595, 0.5336, 0.022], ["Mn", "2a", 0, 0, 0], ["Sb", "4e", 0.3436, 0.6548, 0.3116], ["S", "4e", 0.101, 0.592, 0.7236], ["S", "4e", 0.2591, 0.2374, 0.6039], ["S", "4e", 0.3463, 0.6747, 0.514]], "relaxed_in": "r²SCAN", "starting_structure": "a measured one from the Crystallography Open Database"}, "values": {"infrared_active_lines": 39, "strongest_line_cm-1": 173, "its_intensity_km_per_mol": 528, "total_intensity_km_per_mol": 3849, "highest_polar_longitudinal_frequency_cm-1": 340, "lines": [{"frequency_cm-1": 32, "symmetry": "Ag", "relative_intensity": null, "raman_active": true, "kinetic_energy": "Ag 96%"}, {"frequency_cm-1": 33, "symmetry": "Bg", "relative_intensity": null, "raman_active": true, "kinetic_energy": "Ag 95%"}, {"frequency_cm-1": 35, "symmetry": "Au (∥ b)", "relative_intensity": 0, "raman_active": false, "kinetic_energy": "Ag 93%"}, {"frequency_cm-1": 35, "symmetry": "Bu (⊥ b)", "relative_intensity": 4, "raman_active": false, "kinetic_energy": "Ag 74%"}, {"frequency_cm-1": 38, "symmetry": "Ag", "relative_intensity": null, "raman_active": true, "kinetic_energy": "Ag 86%"}, {"frequency_cm-1": 39, "symmetry": "Ag", "relative_intensity": null, "raman_active": true, "kinetic_energy": "Ag 97%"}, {"frequency_cm-1": 39, "symmetry": "Bg", "relative_intensity": null, "raman_active": true, "kinetic_energy": "Ag 94%"}, {"frequency_cm-1": 42, "symmetry": "Au (∥ b)", "relative_intensity": 0, "raman_active": false, "kinetic_energy": "Ag 94%"}, {"frequency_cm-1": 44, "symmetry": "Au (∥ b)", "relative_intensity": 3, "raman_active": false, "kinetic_energy": "Ag 82%"}, {"frequency_cm-1": 46, "symmetry": "Bg", "relative_intensity": null, "raman_active": true, "kinetic_energy": "Ag 68%, Sb 23%"}, {"frequency_cm-1": 48, "symmetry": "Bu (⊥ b)", "relative_intensity": 0, "raman_active": false, "kinetic_energy": "Ag 76%"}, {"frequency_cm-1": 51, "symmetry": "Ag", "relative_intensity": null, "raman_active": true, "kinetic_energy": "Ag 76%, Sb 16%"}, {"frequency_cm-1": 52, "symmetry": "Bu (⊥ b)", "relative_intensity": 0, "raman_active": false, "kinetic_energy": "Ag 93%"}, {"frequency_cm-1": 52, "symmetry": "Au (∥ b)", "relative_intensity": 0, "raman_active": false, "kinetic_energy": "Ag 83%"}, {"frequency_cm-1": 54, "symmetry": "Bg", "relative_intensity": null, "raman_active": true, "kinetic_energy": "Ag 67%, Sb 24%"}, {"frequency_cm-1": 56, "symmetry": "Bu (⊥ b)", "relative_intensity": 1, "raman_active": false, "kinetic_energy": "Ag 51%, S 25%"}, {"frequency_cm-1": 61, "symmetry": "Bg", "relative_intensity": null, "raman_active": true, "kinetic_energy": "Ag 76%"}, {"frequency_cm-1": 62, "symmetry": "Ag", "relative_intensity": null, "raman_active": true, "kinetic_energy": "Ag 54%, Sb 34%"}, {"frequency_cm-1": 64, "symmetry": "Au (∥ b)", "relative_intensity": 0, "raman_active": false, "kinetic_energy": "Ag 65%, S 17%"}, {"frequency_cm-1": 65, "symmetry": "Ag", "relative_intensity": null, "raman_active": true, "kinetic_energy": "Ag 44%, Sb 39%, S 17%"}, {"frequency_cm-1": 66, "symmetry": "Bg", "relative_intensity": null, "raman_active": true, "kinetic_energy": "Ag 60%, Sb 22%, S 18%"}, {"frequency_cm-1": 70, "symmetry": "Bu (⊥ b)", "relative_intensity": 0, "raman_active": false, "kinetic_energy": "Ag 55%, Sb 32%"}, {"frequency_cm-1": 73, "symmetry": "Au (∥ b)", "relative_intensity": 1, "raman_active": false, "kinetic_energy": "Sb 52%, Ag 18%"}, {"frequency_cm-1": 75, "symmetry": "Au (∥ b)", "relative_intensity": 2, "raman_active": false, "kinetic_energy": "Sb 65%"}, {"frequency_cm-1": 75, "symmetry": "Bu (⊥ b)", "relative_intensity": 1, "raman_active": false, "kinetic_energy": "Ag 59%, Sb 28%"}, {"frequency_cm-1": 91, "symmetry": "Ag", "relative_intensity": null, "raman_active": true, "kinetic_energy": "Sb 39%, Ag 32%, S 28%"}, {"frequency_cm-1": 94, "symmetry": "Ag", "relative_intensity": null, "raman_active": true, "kinetic_energy": "Sb 56%, Ag 31%"}, {"frequency_cm-1": 95, "symmetry": "Bu (⊥ b)", "relative_intensity": 2, "raman_active": false, "kinetic_energy": "Mn 50%, Sb 30%"}, {"frequency_cm-1": 98, "symmetry": "Bg", "relative_intensity": null, "raman_active": true, "kinetic_energy": "Sb 38%, Ag 37%, S 26%"}, {"frequency_cm-1": 102, "symmetry": "Au (∥ b)", "relative_intensity": 0, "raman_active": false, "kinetic_energy": "Mn 44%, Sb 38%"}, {"frequency_cm-1": 103, "symmetry": "Bg", "relative_intensity": null, "raman_active": true, "kinetic_energy": "Ag 47%, Sb 40%"}, {"frequency_cm-1": 107, "symmetry": "Ag", "relative_intensity": null, "raman_active": true, "kinetic_energy": "Sb 42%, Ag 42%, S 16%"}, {"frequency_cm-1": 111, "symmetry": "Bg", "relative_intensity": null, "raman_active": true, "kinetic_energy": "Sb 75%"}, {"frequency_cm-1": 112, "symmetry": "Au (∥ b)", "relative_intensity": 3, "raman_active": false, "kinetic_energy": "Mn 63%, S 26%"}, {"frequency_cm-1": 124, "symmetry": "Bu (⊥ b)", "relative_intensity": 8, "raman_active": false, "kinetic_energy": "Mn 45%, S 22%, Sb 19%"}, {"frequency_cm-1": 127, "symmetry": "Bu (⊥ b)", "relative_intensity": 29, "raman_active": false, "kinetic_energy": "Mn 76%"}, {"frequency_cm-1": 129, "symmetry": "Au (∥ b)", "relative_intensity": 0, "raman_active": false, "kinetic_energy": "Mn 61%, S 16%"}, {"frequency_cm-1": 137, "symmetry": "Au (∥ b)", "relative_intensity": 6, "raman_active": false, "kinetic_energy": "Ag 33%, Mn 25%, S 25%"}, {"frequency_cm-1": 150, "symmetry": "Bu (⊥ b)", "relative_intensity": 4, "raman_active": false, "kinetic_energy": "Sb 28%, Ag 26%, S 23%"}, {"frequency_cm-1": 155, "symmetry": "Bg", "relative_intensity": null, "raman_active": true, "kinetic_energy": "S 94%", "motion": "stretches Ag–S"}, {"frequency_cm-1": 167, "symmetry": "Ag", "relative_intensity": null, "raman_active": true, "kinetic_energy": "S 86%", "motion": "stretches Ag–S"}, {"frequency_cm-1": 173, "symmetry": "Bu (⊥ b)", "relative_intensity": 100, "raman_active": false, "kinetic_energy": "S 70%, Mn 24%", "motion": "stretches Ag–S"}, {"frequency_cm-1": 177, "symmetry": "Au (∥ b)", "relative_intensity": 16, "raman_active": false, "kinetic_energy": "S 70%, Mn 22%", "motion": "stretches Ag–S"}, {"frequency_cm-1": 178, "symmetry": "Bg", "relative_intensity": null, "raman_active": true, "kinetic_energy": "S 86%", "motion": "stretches Ag–S"}, {"frequency_cm-1": 178, "symmetry": "Ag", "relative_intensity": null, "raman_active": true, "kinetic_energy": "S 93%"}, {"frequency_cm-1": 179, "symmetry": "Bu (⊥ b)", "relative_intensity": 70, "raman_active": false, "kinetic_energy": "S 75%", "motion": "stretches Ag–S"}, {"frequency_cm-1": 190, "symmetry": "Au (∥ b)", "relative_intensity": 10, "raman_active": false, "kinetic_energy": "S 86%", "motion": "stretches Ag–S"}, {"frequency_cm-1": 193, "symmetry": "Ag", "relative_intensity": null, "raman_active": true, "kinetic_energy": "S 91%", "motion": "stretches Ag–S"}, {"frequency_cm-1": 202, "symmetry": "Bu (⊥ b)", "relative_intensity": 45, "raman_active": false, "kinetic_energy": "S 69%"}, {"frequency_cm-1": 209, "symmetry": "Bg", "relative_intensity": null, "raman_active": true, "kinetic_energy": "S 91%", "motion": "stretches Ag–S"}, {"frequency_cm-1": 211, "symmetry": "Au (∥ b)", "relative_intensity": 0, "raman_active": false, "kinetic_energy": "S 71%, Mn 16%"}, {"frequency_cm-1": 213, "symmetry": "Bg", "relative_intensity": null, "raman_active": true, "kinetic_energy": "S 93%", "motion": "stretches Ag–S"}, {"frequency_cm-1": 215, "symmetry": "Ag", "relative_intensity": null, "raman_active": true, "kinetic_energy": "S 92%", "motion": "stretches Ag–S"}, {"frequency_cm-1": 224, "symmetry": "Au (∥ b)", "relative_intensity": 1, "raman_active": false, "kinetic_energy": "S 84%", "motion": "stretches Ag–S"}, {"frequency_cm-1": 228, "symmetry": "Bu (⊥ b)", "relative_intensity": 26, "raman_active": false, "kinetic_energy": "S 89%"}, {"frequency_cm-1": 253, "symmetry": "Au (∥ b)", "relative_intensity": 51, "raman_active": false, "kinetic_energy": "S 88%", "motion": "stretches Ag–S"}, {"frequency_cm-1": 257, "symmetry": "Bu (⊥ b)", "relative_intensity": 6, "raman_active": false, "kinetic_energy": "S 92%", "motion": "stretches Ag–S"}, {"frequency_cm-1": 269, "symmetry": "Bg", "relative_intensity": null, "raman_active": true, "kinetic_energy": "S 91%", "motion": "stretches Ag–S"}, {"frequency_cm-1": 270, "symmetry": "Ag", "relative_intensity": null, "raman_active": true, "kinetic_energy": "S 92%", "motion": "stretches Ag–S"}, {"frequency_cm-1": 273, "symmetry": "Au (∥ b)", "relative_intensity": 89, "raman_active": false, "kinetic_energy": "S 82%", "motion": "stretches Sb–S and Ag–S"}, {"frequency_cm-1": 276, "symmetry": "Ag", "relative_intensity": null, "raman_active": true, "kinetic_energy": "S 79%", "motion": "stretches Ag–S and Sb–S"}, {"frequency_cm-1": 280, "symmetry": "Bg", "relative_intensity": null, "raman_active": true, "kinetic_energy": "S 87%", "motion": "stretches Ag–S and Sb–S"}, {"frequency_cm-1": 285, "symmetry": "Bu (⊥ b)", "relative_intensity": 46, "raman_active": false, "kinetic_energy": "S 81%", "motion": "stretches Ag–S and Sb–S"}, {"frequency_cm-1": 292, "symmetry": "Au (∥ b)", "relative_intensity": 26, "raman_active": false, "kinetic_energy": "S 87%", "motion": "stretches Sb–S"}, {"frequency_cm-1": 296, "symmetry": "Bu (⊥ b)", "relative_intensity": 65, "raman_active": false, "kinetic_energy": "S 89%", "motion": "stretches Sb–S"}, {"frequency_cm-1": 300, "symmetry": "Ag", "relative_intensity": null, "raman_active": true, "kinetic_energy": "S 90%", "motion": "stretches Sb–S"}, {"frequency_cm-1": 307, "symmetry": "Bu (⊥ b)", "relative_intensity": 72, "raman_active": false, "kinetic_energy": "S 83%", "motion": "stretches Sb–S and Ag–S"}, {"frequency_cm-1": 307, "symmetry": "Bg", "relative_intensity": null, "raman_active": true, "kinetic_energy": "S 81%", "motion": "stretches Sb–S and Ag–S"}, {"frequency_cm-1": 314, "symmetry": "Ag", "relative_intensity": null, "raman_active": true, "kinetic_energy": "S 87%", "motion": "stretches Sb–S and Ag–S"}, {"frequency_cm-1": 315, "symmetry": "Bg", "relative_intensity": null, "raman_active": true, "kinetic_energy": "S 85%", "motion": "stretches Sb–S"}, {"frequency_cm-1": 315, "symmetry": "Au (∥ b)", "relative_intensity": 9, "raman_active": false, "kinetic_energy": "S 88%", "motion": "stretches Sb–S"}, {"frequency_cm-1": 324, "symmetry": "Ag", "relative_intensity": null, "raman_active": true, "kinetic_energy": "S 86%", "motion": "stretches Sb–S and Ag–S"}, {"frequency_cm-1": 334, "symmetry": "Au (∥ b)", "relative_intensity": 23, "raman_active": false, "kinetic_energy": "S 82%", "motion": "stretches Ag–S and Sb–S"}, {"frequency_cm-1": 338, "symmetry": "Bu (⊥ b)", "relative_intensity": 7, "raman_active": false, "kinetic_energy": "S 86%", "motion": "stretches Sb–S and Ag–S"}, {"frequency_cm-1": 342, "symmetry": "Bg", "relative_intensity": null, "raman_active": true, "kinetic_energy": "S 90%", "motion": "stretches Sb–S and Ag–S"}]}, "ground_state": {"method": "r²SCAN", "program": "dft", "energy_above_hull_meV_per_atom": 17, "magnetic_order": "antiferromagnetic"}, "notes_on_the_results": {"notes": ["Those differ slightly, which adds to the error of any difference between the runs, and can by itself fail a check.", "HSE06 gave no electronic permittivity. The response to a field didn't converge with the k-points of our usual mesh, and no finer one was run. So PBEsol stood in for HSE06, with a U of 3.9 eV on Mn. In our tests PBEsol+U's value was 8 to 34% above HSE06's in seven magnets, and 81% in one with a narrow gap, so it doesn't compare well with another crystal's in HSE06.", "The second strongest line, at 273 cm⁻¹, is 89% as strong as the strongest, so a small error could make them change places.", "The Born charges, as means over directions and each element's atoms, are 0.99 for Ag, 2.89 for Mn, 3.02 for Sb and −2.15 for S. A line's dipole needn't follow from the mean Born charges, since their principal values run from 0.69 to 1.30 for Ag, from 2.00 to 3.90 for Sb and from −3.67 to −1.59 for S.", "The remaining notes are on the crystal's structure and ground state.", "Without a U, the gap in r²SCAN of a compound with moments on an open d shell can be several times too narrow."]}, "run_times": {"this_property": ["r²SCAN finite-difference Γ-point phonons with their ground state (26 atoms, 36 k-points, spin-polarised): 31 min on 16 vCPUs (AMD EPYC).", "r²SCAN single point with Berry-phase polarisation, 40 runs (26 atoms, 60 k-points, spin-polarised): 39 to 86 s each on 16 vCPUs (AMD EPYC), summing to 43 min.", "HSE06 single point (26 atoms, 12 k-points, spin-polarised): 49 s on 16 vCPUs (AMD EPYC).", "HSE06 DFPT permittivity and Born charges with their ground state (26 atoms, 12 k-points, spin-polarised): 56 min on 32 vCPUs (AMD EPYC).", "PBEsol+U single point (26 atoms, 24 k-points, spin-polarised): 15 s on 16 vCPUs (AMD EPYC).", "PBEsol+U single point (26 atoms, 72 k-points, spin-polarised): 38 s on 16 vCPUs (AMD EPYC).", "PBEsol+U single point with band energies, 4 runs (26 atoms, 72 k-points, spin-polarised): from 44 s (bands at 30 k-points) to 89 s (bands at 80 k-points) on 16 vCPUs (AMD EPYC), summing to 4.2 min.", "PBEsol+U DFPT permittivity and Born charges with their ground state (26 atoms, 12 k-points, spin-polarised): 5.5 min on 16 vCPUs (AMD EPYC).", "PBEsol+U DFPT permittivity and Born charges with their ground state (26 atoms, 40 k-points, further k-points of its own for the field's response, spin-polarised): 4.5 min on 16 vCPUs (AMD EPYC).", "Together these used 54 vCPU-hours."]}}